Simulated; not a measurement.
{"formula": "BiS", "space_group": "P-3m1", "property": "Bader charges", "method": {"name": "r²SCAN+rVV10, with Bader's analysis of the density", "program": "our DFT code", "known_error": "In our tests on over 100 crystals, our DFT code's and VASP's mean charges of an element differed by 0.01 e in the median, and by about 0.3 e at most, in perchlorates, where our DFT code's match a calculation with all the electrons."}, "notes": ["Sites are numbered by element in the order of the structure's list, and are given only where an element's atoms differ by 0.05 e or more.", "A Bader charge is not an oxidation state: in a salt it's usually smaller, and in an alloy it also counts how the atoms share the space.", "Our own script averages the atoms' charges, and gives any maximum of the density on a bond between two like atoms of a non-metal or metalloid to those atoms.", "Electrons between the atoms, as in an electride, count as an atom's unless the density has a maximum there.", "The values leave out spin–orbit coupling."], "caution": "The crystal's structure or ground state is in some doubt; see the notes after the results.", "structure": {"cell": {"a": 4.095, "c": 22.812}, "sites": [["Bi", "2c", 0, 0, 0.12], ["Bi", "2d", "1/3", "2/3", 0.2787], ["Bi", "2d", "1/3", "2/3", 0.5402], ["S", "2c", 0, 0, 0.3411], ["S", "2d", "1/3", "2/3", 0.0598], ["S", "2d", "1/3", "2/3", 0.7992]], "relaxed_in": "r²SCAN+rVV10", "starting_structure": "a calculated one from the Alexandria database"}, "values": {"mean_charges_e": {"Bi": 0.91, "S": -0.91}, "charges_of_unlike_sites_e": {"Bi1": 1.31, "Bi2": 1.29, "Bi3": 0.12, "S1": -0.88, "S2": -0.81, "S3": -1.03}, "mean_basin_volumes_Å3": {"Bi": 26.7, "S": 28.5}}, "ground_state": {"method": "r²SCAN+rVV10", "program": "our DFT code", "energy_above_hull_meV_per_atom": 40, "magnetic_order": "none"}, "notes_on_the_results": {"notes": ["The remaining notes are on the crystal's structure and ground state.", "Learned potentials relaxed some other structures of this formula and put them higher, and DFT didn't calculate them, so one may still be lower."]}, "run_times": {"this_property": ["Our DFT code, r²SCAN+rVV10 single point with Bader charges (12 atoms, 288 k-points): 11 s on 16 vCPUs (AMD EPYC)."]}}